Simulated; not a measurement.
{"formula": "LaCu2", "space_group": "P6/mmm", "property": "relaxed structure and ground state", "method": {"name": "vdW-DF3-opt2", "program": "VASP 6.6.1", "in_general": "The crystal is relaxed with density functional theory in VASP, a plane-wave PAW code, using vdW-DF3-opt2, a nonlocal van der Waals functional, with spin. DFT starts from a learned potential's guess (PET-MAD or PET-OMat) where that lies near the starting structure, and from the starting structure too where the guess goes far. A few collinear magnetic orders are tried wherever a moment survives, and the relaxation keeps the starting symmetry unless such an order lowers it. All this is at 0 K, for perfectly ordered crystals, without zero-point energy, spin–orbit coupling or a Hubbard U. VASP gives the energies, forces and stresses, and our own optimiser moves the atoms and the cell, with the stress corrected for the finite cutoff."}, "structure": {"cell": {"a": 4.308, "c": 3.804}, "sites": [["La", "1a", 0, 0, 0], ["Cu", "2d", "1/3", "2/3", 0.5]], "relaxed_in": "vdW-DF3-opt2", "starting_structure": "a measured one from the Crystallography Open Database", "before_relaxation": {"space_group": "P6/mmm", "cell": {"a": 4.345, "c": 3.819}, "sites": [["La", "1a", 0, 0, 0], ["Cu", "2d", "1/3", "2/3", 0.5]]}}, "values": {"volume_Å3_per_atom": 20.38, "density_g_per_cm3": 7.22, "formation_energy_eV_per_atom": -0.241, "band_gap_eV": 0.0, "magnetic_order": "none"}, "measured": ["Measured at an unlisted temperature: a = 4.345 Å and c = 3.819 Å (Cirafici and Palenzona, Journal of the Less-Common Metals 53, 199, 1977; COD 1524225). The relaxed volume is 2.1% smaller."], "notes_on_the_results": {"notes": ["Relaxed LaCu₂: space group P6/mmm, 3 atoms in the primitive cell, 20.38 Å³ per atom, 7.22 g/cm³", "Neighbours: La has 12 Cu at 3.13 Å and 2 La at 3.80 Å. Cu has 3 Cu at 2.49 Å and 6 La at 3.13 Å.", "Formation energy: −0.241 eV per atom, from double hcp La (space group P6_3/mmc) and fcc Cu (space group Fm-3m).", "Magnetism: no moments. No lower state came from starting with parallel spins.", "Band gap (vdW-DF3-opt2): none, so it is a metal. The density of states at the Fermi level, averaged over about 0.1 eV, is 0.64 per eV per atom."]}, "run_times": {"this_calculation": ["VASP, vdW-DF3-opt2 single point, 3 runs (3 atoms, light settings): from 29 s (5×5×5 k-mesh, spin-polarised) to 40 s (576 k-points) on 16 vCPUs (AMD EPYC), summing to 1.8 min.", "The learned potential PET-OMat, finite-difference Hessian to precondition DFT's relaxation, 2 runs (3 atoms): 10 to 12 s each on 4 vCPUs (AMD EPYC).", "VASP, vdW-DF3-opt2 relaxation, 2 runs (3 atoms, 3 steps): 74 s (2,058 k-points) and 80 s (392 k-points) on 16 vCPUs.", "VASP, vdW-DF3-opt2 single point with band energies (3 atoms, 810 k-points, bands at 152 k-points): 42 s on 16 vCPUs (AMD EPYC).", "Together these used 82 vCPU-minutes."]}}